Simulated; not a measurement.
{"formula": "RbIn2NpCl6", "space_group": "R3", "property": "magnetic ground state among collinear orders", "method": {"name": "r²SCAN+U (U = 1 eV on Np)", "program": "dft", "known_error": "Our tests don't give its error for the magnetic order of a compound of Np or Pu, and it can choose the wrong order, or give one to a crystal that really has none."}, "notes": ["The moments are spins alone, and a site's is that within a sphere whose radius is about 0.4 of its atom's shortest bond.", "The values with spin–orbit coupling rest on a further run, with no atom moved and the spins started along c. All the others leave it out. A small change in an actinide's spin doesn't show that the coupling matters little.", "The moments on neptunium are the spins alone, without the orbital moment, which opposes the spin and is usually as large or larger. The real moments on neptunium, and their order, may be quite different, or they may vanish."], "caution": "Some of these results are doubtful; see the notes after them.", "values": {"magnetic_order": "ferromagnetic", "kind_of_order_is_decided_in_this_method": false, "net_moment_μB_per_formula_unit": 4.0, "magnetisation_T": 0.13, "site_moments_μB": {"Np": 3.69}, "with_spin_orbit": {"sizes_of_spin_moments_μB": {"Np": 3.56}, "net_spin_moment_μB_per_formula_unit": 3.88}, "without_it_on_the_same_k_points": {"sizes_of_spin_moments_μB": {"Np": 3.69}, "net_spin_moment_μB_per_formula_unit": 4.0}}, "structure": {"cell": {"a": 8, "c": 19.24}, "sites": [["Rb", "3a", 0, 0, 0], ["In", "3a", 0, 0, 0.2207], ["In", "3a", 0, 0, 0.7291], ["Np", "3a", 0, 0, 0.517], ["Cl", "9b", 0.0763, 0.3411, 0.1135], ["Cl", "9b", 0.079, 0.6737, 0.2816]], "relaxed_in": "r²SCAN+U (U = 1 eV on Np)", "starting_structure": "a calculated one from the Alexandria database"}, "ground_state": {"method": "r²SCAN+U", "program": "dft", "energy_above_hull_meV_per_atom": 60}, "notes_on_the_results": {"notes": ["The magnetic order is undecided, since the lowest states are too close to rank with confidence. One of them has opposed spins and no net moment, and the values are for another. The spins lie 7.9 Å or more apart and hardly couple, so they would be paramagnetic at all but the lowest temperatures.", "This is the lowest state found from four collinear starts. With the full k-points, and relaxed only where that promised a gain, the best other state, in which the share of Np–Np pairs that are opposed is 2/3 at 7.90 Å, lies within 0.1 meV per Np of it.", "The electrons with a U may settle in several states, and this is the lowest that a search found in this cell."]}}